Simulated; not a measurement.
{"material": "amorphous Si₀.₆Ga₀.₄O₁.₈ on monolayer MoS₂", "family": "amorphous insulators on monolayer channels", "design": {"channel": "MoS2", "host": "Si", "guest": "Ga", "share": 0.4, "nitrogen": 0}, "what": "band alignment of amorphous Si₀.₆Ga₀.₄O₁.₈ and monolayer MoS₂, as the mean of 16 stacks", "method": "A stack is periodic, with one perfect trigonal prismatic sheet of 12 formula units between the two faces of a film of the insulator. The film was melted and quenched alone by the learned potential PET-MAD, with every mass set to 25 u, and four hydrogens on each face, which extra anions balance (two H₂O in an oxide). Restraints kept it within 21 Å, the anions apart, and each hydrogen on an anion near its face. That potential, with D3's dispersion, laid the sheet on the film and set the stack's height. Then r²SCAN+rVV10 relaxed its atoms for up to about eight steps at Γ, and r²SCAN at one other k-point lined up the sheet and the film's middle by the potentials at their atoms. The insulator's edges are medians over 6 cells of the glass alone, which PET-MAD quenched and r²SCAN relaxed. They are from PBE0 with 1/ε∞ of exact exchange, in one snapshot of PET-MAD's zero-point and 300 K vibrations. The sheet is cut from the 2H crystal, as r²SCAN+rVV10 relaxes that. Its edges are the free sheet's in HSE06, each moved as spin–orbit coupling moves r²SCAN's. The code is our DFT code, but for the crystal, the spin–orbit shifts and the glass's ε∞, which are VASP's. The optical permittivity is from r²SCAN in VASP.", "check_against_measurements": {"summary": "This method failed its check, against 20 barriers for holes by photoemission on MoS₂ and WS₂ of one or more layers. A change of insulator was 1.31 eV off (root mean square), where 0.5 was allowed and predicting no change gives 1.28. The values were 1.0 eV off, and the worst, one each of TiO₂ and ZnO, 2.5 eV. Three changes of channel on silica were 0.95 eV off, against 0.57. Six conduction edges by internal photoemission were from 0.4 eV too low to 1.4 eV too high. These figures are from before hydrogen was tethered to the anions in the melt. The channel's gap, which the barrier for electrons subtracts, is unchecked, as are the density, the permittivity and the bonds.", "properties": {}}, "caveats": ["The barriers rest on the dipoles of the film's faces, which the potential and the assumed amount of hydrogen set, and the standard errors leave that out. The potential feels no long-range field, and nothing keeps a film unpolarised. So a stack's barriers are for the film's middle, between faces whose own can differ by 2 eV. An insulator that is grown on a sheet may meet it quite differently, and its screening of the sheet's gap isn't included.", "A stack has a gap if r²SCAN gives it over 0.3 eV at its one k-point. The others are averaged in, and the mean is unsound if they are the majority.", "By our own rule, a cell is partly crystallised if its cations' strongest Bragg peak is over half a perfect crystal's. Glassy ones have 0.15 to 0.4 of it, and some lie between.", "The hybrid's gaps of these glasses can miss those of real films by about 2 eV either way. Silica's is 9.9 eV against a measured 8.9 (Afanas'ev and Stesmans, 2000).", "The quick quench leaves defects in some films, such as molecules of water, or silicon with under four anions."], "against_photoemission": "This very pair wasn't compared. In the check's SiO₂ on monolayer MoS₂, the insulator's conduction edge over the channel's valence edge is 1.41 eV above one group's measured value. In the check's SiO₂ on multilayer MoS₂, the insulator's conduction edge over the channel's valence edge is 0.97 eV above one group's measured value. This design may miss by another amount.", "percent_of_stacks_with_a_gap": 100.0, "channel_gap_ev": 2.088, "values": {"electron_barrier_ev": 1.469, "hole_barrier_ev": 3.758, "insulator_gap_ev": 7.315, "density_g_cm3": 2.981, "optical_permittivity": 2.413}, "standard_errors_of_sampling": {"electron_barrier_ev": 0.151, "hole_barrier_ev": 0.093, "insulator_gap_ev": 0.146, "density_g_cm3": 0.026, "optical_permittivity": 0.016}, "standard_deviation_between_stacks_ev": 0.327, "with_the_glass_edges_from": {"r2scan": {"electron_barrier_ev": 0.25, "hole_barrier_ev": 1.488}, "hse06": {"electron_barrier_ev": 0.603, "hole_barrier_ev": 2.335}, "dielectric_dependent_pbe0_at_rest": {"electron_barrier_ev": 1.529, "hole_barrier_ev": 3.842}}, "partly_crystallised_but_counted_with_the_rest": {"stacks": "0 of 16", "cells_of_the_glass": "0 of 6"}, "estimate_for_four_sheets": {"how": "No such stack was calculated. Four free sheets' edges are placed by the potentials at their outermost sheet's atoms, in the monolayer's line-up. They are from a 6×6 k-mesh, which can widen the gap by about 0.1 eV.", "electron_barrier_ev": 1.477, "hole_barrier_ev": 4.298, "channel_gap_ev": 1.541}, "definitions": "The barrier for holes is the channel's valence edge less the insulator's, and that for electrons is the insulator's conduction edge less the channel's. By our own rule, the glass's valence edge passes over one filled level for every 20 anions, which in oxides usually puts it 0.2 to 0.7 eV under the highest, and with nitrogen can put it further. Its conduction edge passes over up to as many empty levels that are spread over fewer than ten atoms.", "run_times": ["r²SCAN and HSE06 on the channel in our DFT code, 2 runs (3 to 12 atoms): 8 to 30 s each on 16 vCPUs (AMD EPYC, Intel Xeon).", "melt, quench and vibrations of the glass with PET-MAD, 6 runs (112 atoms): 2,393 to 4,398 s each on 4 vCPUs (AMD EPYC).", "r²SCAN relaxation of the glass in our DFT code, 6 runs (112 atoms): 117 to 2,294 s each on 16 vCPUs (AMD EPYC, Intel Xeon).", "levels of the glass in our DFT code, once with HSE06 and twice with dielectric-dependent PBE0, 6 runs (112 atoms): 257 to 358 s each on 16 vCPUs (AMD EPYC).", "melt and quench of the film with PET-MAD, 16 runs (138 atoms): 972 to 2,376 s each on 4 vCPUs (AMD EPYC, Intel Xeon).", "relaxation of the sheet on the film with PET-MAD and D3, 16 runs (174 atoms): 334 to 1,632 s each on 4 vCPUs (AMD EPYC, Intel Xeon).", "r²SCAN+rVV10 relaxation of the stack in our DFT code, 16 runs (174 atoms): 50 to 188 s each on 16 vCPUs (AMD EPYC, Intel Xeon)."]}